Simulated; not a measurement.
{"formula": "K3CeBr6", "space_group": "P2_1/c", "property": "effective masses", "method": {"name": "r²SCAN+U without spin–orbit coupling or phonons, as the bare bands' conductivity masses, averaged over each edge's carriers at 300 K", "program": "The DFT code and BoltzTraP2 26.3.1", "known_error": "Our tests don't cover masses that fail their checks, or that are from a gap under 0.1 eV."}, "notes": ["Carrier masses, by BoltzTraP2 on the DFT code's bands in r²SCAN+U without spin–orbit coupling, whose gap is 2.15 eV. They are averaged over the carriers in all of a band edge's valleys at 300 K, with one relaxation time. Below, k is in the reciprocal axes of the conventional cell. The figures in these notes are only a guide, and aren't given as values.", "Values are capped at 50 mₑ. A heavier mass is only rough, and the interpolation's noise can make it far too light.", "These masses can depend strongly on the U, and with the same U two codes differed by a quarter in one of our tests. Real carriers in such a crystal may hop as small polarons, which are left out.", "The remaining notes are on the crystal's structure and ground state.", "In our tests on UO₂, CeO₂ and CeF₃, the gap in r²SCAN+U was about 1 to 3 eV too narrow (against the measured gaps in Chen and Kaltsoyannis, J. Phys. Chem. C 126, 11426, 2022; Lukens et al., Chemical Science, 2023; and Itoh et al., Journal of Luminescence, 2009).", "r²SCAN+U can choose the wrong magnetic order, or give one to a crystal that really has none."], "caution": "Some of these results are doubtful; see the notes after them.", "values": {"electron_mass_mₑ": null, "hole_mass_mₑ": null}, "structure": {"cell": {"a": 7.799, "b": 8.484, "c": 13.529, "beta": 123.06}, "sites": [["K", "2a", 0, 0, 0], ["K", "4e", 0.2071, 0.0862, 0.7419], ["Ce", "2d", 0.5, 0, 0.5], ["Br", "4e", 0.1354, 0.177, 0.4395], ["Br", "4e", 0.2546, 0.7108, 0.4204], ["Br", "4e", 0.405, 0.0612, 0.2626]], "relaxed_in": "r²SCAN+U (U = 1 eV on Ce)", "starting_structure": "a calculated one from the Alexandria database"}, "ground_state": {"method": "r²SCAN+U", "program": "dft", "energy_above_hull_meV_per_atom": 20, "magnetic_order": "ferromagnetic", "kind_of_order_is_decided_in_this_method": false}, "notes_on_the_results": {"notes": ["Electrons, whose edge lies at the zone-boundary point k = (0, 0.5, 0): 340 mₑ along b, 790 at 14° from c and 810 at 14° from the normal to the bc plane, with a harmonic mean of 560. Their density-of-states mass, that of one band with both spins which would hold as many carriers as all their valleys do, is 31.7 mₑ. Two bands of one spin meet at the edge, to within 5 meV. The other spin's edge lies about 0.86 eV higher.", "Holes, whose edge lies at Γ: 39000 mₑ along a, over 100000 along b and over 100000 normal to the ab plane, with a harmonic mean of 84000. Their band comes within 0.02 eV of that edge at the zone-boundary point k = (0, 0.5, 0), where the gap counts as direct. Their density-of-states mass, that of one band with both spins which would hold as many carriers as all their valleys do, is 22.1 mₑ. Two bands of one spin meet at the edge, to within 5 meV. The other spin's edge lies about 1.52 eV lower.", "The interpolation failed our checks on a uniform k-mesh of 72 points, so these masses are from one of 4,224, with any finer points near the band edges.", "These masses aren't settled, since they fail our usual checks: the holes' interpolated slopes are too far from the calculated ones.", "The remaining notes are on the crystal's structure and ground state.", "The magnetic order is undecided, since the lowest states are too close to rank with confidence. The spins lie 7.8 Å or more apart and hardly couple, so they would be paramagnetic at all but the lowest temperatures."]}, "run_times": {"this_property": ["r²SCAN+U single point with band energies, 48 runs (20 atoms, 60 k-points, spin-polarised): from 63 s (bands at 25 k-points) to 13 min (bands at 442 k-points) on 16 vCPUs (Intel Xeon), summing to 4.9 h.", "BoltzTraP2, band interpolation and Boltzmann transport, 4 runs (20 atoms, 8 bands): from 2 s (178 irreducible k-points) to 7 s (627 irreducible k-points) on 4 vCPUs (AMD EPYC), summing to 15 s.", "BoltzTraP2, band interpolation and Boltzmann transport (20 atoms, 8 bands, 2,526 irreducible k-points): 2.4 min on 32 vCPUs (AMD EPYC).", "Together these used 80 vCPU-hours."]}}